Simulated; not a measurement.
{"formula": "CaMg14FeO16", "space_group": "Pmmm", "property": "magnetic ground state among collinear orders", "method": {"name": "r²SCAN+U (U = 2.5 eV on Fe)", "program": "dft", "known_error": "On oxides and halides with a U in our tests, it told rightly whether a magnet has a net moment or is an antiferromagnet in 158 of 184, missed measured ordered moments by 0.3 μB on average, and gave an order to 10 of 11 that really have none. Its competing phases and elements may have used any of our builds. Put on one zero, their energies agreed within 0.13 meV per atom in nine of ten, but about one magnetic run in fifty ended in another state."}, "notes": ["The moments are spins alone, and a site's is that within a sphere whose radius is about 0.4 of its atom's shortest bond.", "A label such as O5 counts that element's sites, in the structure's order.", "In our tests on oxides, the gap in r²SCAN with a U missed measured ones by 0.5 eV on average, and was about as often too wide as too narrow."], "caution": "Some of these results are doubtful; see the notes after them.", "values": {"magnetic_order": "antiferromagnetic", "kind_of_order_is_decided_in_this_method": true, "net_moment_μB_per_formula_unit": 0.0, "site_moments_μB": {"Fe": [3.37, -3.37], "O5": [0.05, -0.05], "O8": [0.03, -0.03]}, "list_of_orders": [{"order": "the ground state's order (spins opposed in all of the Fe–Fe pairs at 4.29 Å, all at 8.48 Å and all at 8.53 Å)", "energy_meV_per_magnetic_atom": -31}, {"order": "spins opposed in all of the Fe–Fe pairs at 4.29 Å, all at 8.48 Å and none at 8.53 Å", "energy_meV_per_magnetic_atom": -31}, {"order": "spins opposed in all of the Fe–Fe pairs at 4.29 Å, none at 8.48 Å and all at 8.53 Å", "energy_meV_per_magnetic_atom": -31}, {"order": "spins opposed in all of the Fe–Fe pairs at 4.29 Å, none at 8.48 Å and none at 8.53 Å", "energy_meV_per_magnetic_atom": -31}, {"order": "parallel spins", "energy_meV_per_magnetic_atom": 0}]}, "structure": {"cell": {"a": 4.289, "b": 8.482, "c": 8.532}, "sites": [["Ca", "1a", 0, 0, 0], ["Mg", "1c", 0, 0, 0.5], ["Mg", "1g", 0, 0.5, 0.5], ["Mg", "2o", 0.5, 0.2558, 0], ["Mg", "2p", 0.5, 0.2513, 0.5], ["Mg", "2s", 0.5, 0, 0.2561], ["Mg", "2t", 0.5, 0.5, 0.2502], ["Mg", "4u", 0, 0.2536, 0.2552], ["Fe", "1e", 0, 0.5, 0], ["O", "1b", 0.5, 0, 0], ["O", "1d", 0.5, 0, 0.5], ["O", "1f", 0.5, 0.5, 0], ["O", "1h", 0.5, 0.5, 0.5], ["O", "2m", 0, 0.2622, 0], ["O", "2n", 0, 0.2511, 0.5], ["O", "2q", 0, 0, 0.2635], ["O", "2r", 0, 0.5, 0.2601], ["O", "4v", 0.5, 0.25, 0.2495]], "relaxed_in": "r²SCAN+U (U = 2.5 eV on Fe)", "starting_structure": "a calculated one from the Materials Project"}, "ground_state": {"method": "r²SCAN+U", "program": "dft", "energy_above_hull_meV_per_atom": 42}, "notes_on_the_results": {"notes": ["By their coarse meshes of k-points, the list's energies can be several meV off.", "The lowest calculated mixture of competing phases rests on the fitted energy of Fe, with which that metal's compounds are usually off by 0.1 eV for each of its atoms, and seldom by over 0.3. Alloys and other metal-rich compounds of Fe are left out in r²SCAN+U, and one of them might lower the mixture.", "Spins are opposed in all of the Fe–Fe pairs at 4.29 Å. The spins form alternating (111) layers, 3.5 Å apart. The pairs that O bridges at over 140° are Fe–O–Fe at 4.29 Å (180°), all opposed.", "This is the lowest state found from nine collinear starts. The list's distances and energies, per Fe, are from rougher runs with fewer k-points, on the structure relaxed from parallel spins. With the full k-points, and relaxed only where that promised a gain, this state lies 31 meV per Fe below parallel spins. Relaxing this order promised next to no gain, so its structure is the one to which the parallel start relaxed. The list leaves out further states, from −0.3 up.", "The electrons with a U may settle in several states, and this is the lowest that a search found in this cell."]}}